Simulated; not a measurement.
{"formula": "KPdP", "space_group": "P2_1/c", "property": "relaxed structure and formation energy", "method": {"name": "r²SCAN+rVV10", "program": "dft", "known_error": "On compounds with a large volume per atom in our tests, it missed measured formation enthalpies by 0.06 eV per atom and volumes by 1.7% on average. Its competing phases and elements may have used any of our builds. Put on one zero, their energies agreed within 0.13 meV per atom in nine of ten, but about one magnetic run in fifty ended in another state."}, "notes": ["DFT took every step of the relaxation. No distortion of lower symmetry was looked for, except any that an order of spins or orbitals brings, so the crystal may be unstable against one.", "The hull is built from a list of measured and predicted phases of these elements, in the same method. Most of those were relaxed by a learned potential and then loosely by DFT, which in a few left the potential's cell as it was.", "In our tests the cohesive energies of 22 transition metals missed by 0.4 eV per atom on average, and a compound carries its elements' errors in proportion.", "The states at the Fermi level are averaged over about 0.1 eV.", "The formation energy is relative to bcc K, fcc Pd (ferromagnetic in r²SCAN+rVV10, unlike the real metal; the moments lower that metal by about 10 meV per Pd atom) and black P (measured enthalpies usually start from red P or else from white P, which lies higher).", "Our list of phases has no other structure of this formula, so none was compared."], "caution": "Some of these results are doubtful; see the notes after them.", "values": {"formation_energy_eV_per_atom": -0.558, "energy_above_hull_meV_per_atom": 8, "cohesive_energy_eV_per_atom": 3.53, "band_gap_eV": 0.0, "states_at_fermi_level_per_eV_per_atom": 0.23, "unenhanced_sommerfeld_coefficient_mJ_per_K2_per_mol_of_atoms": 0.54, "density_g_per_cm3": 4.13, "volume_Å3_per_atom": 23.66, "magnetic_order": "none", "dimensions_of_bonding": 3, "is_polar": false, "nearest_neighbours_Å": {"Pd–P": 2.29, "K–Pd": 3.13}, "neighbours": {"K": "6 Pd (1 at 3.13 and 5 at 3.52 to 3.77 Å), 6 P at 3.27 to 3.63 Å and 5 K (2 at 3.78, 1 at 3.94 and 2 at 4.04 Å) [1 more P at 4.18 Å]", "Pd": "3 P (1 at 2.29 and 2 at 2.31 Å), 1 Pd at 2.75 Å and 5 K (1 at 3.13 and 4 at 3.52 to 3.61 Å) [PdP₃ trigonal plane]", "P": "3 Pd (1 at 2.29 and 2 at 2.31 Å) and 6 K at 3.27 to 3.63 Å"}, "lowest_mixture_of_other_formulas": [{"formula": "K2PdP2", "space_group": "Cmcm", "share_of_atoms": 0.556, "formation_energy_eV_per_atom": -0.623, "structure_is_from": "the Materials Project"}, {"formula": "Pd3P", "space_group": "Pnma", "share_of_atoms": 0.222, "formation_energy_eV_per_atom": -0.513, "structure_is_from": "the Materials Project"}, {"formula": "K2PdP", "space_group": "Cmcm", "share_of_atoms": 0.222, "formation_energy_eV_per_atom": -0.476, "structure_is_from": "Alexandria"}], "energy_above_that_mixture_meV_per_atom": 8}, "structure": {"cell": {"a": 6.629, "b": 6.318, "c": 7.531, "beta": 115.8}, "sites": [["K", "4e", 0.1619, 0.1339, 0.3637], ["Pd", "4e", 0.4258, 0.6164, 0.3289], ["P", "4e", 0.3052, 0.6475, 0.5727]], "relaxed_in": "r²SCAN+rVV10", "before_relaxation": {"source": "a calculated one from the Alexandria database", "space_group": "P2_1/c", "cell": {"a": 6.759, "b": 6.542, "c": 7.615, "beta": 116.86}, "sites": [["K", "4e", 0.1653, 0.1253, 0.3589], ["Pd", "4e", 0.4267, 0.6173, 0.3297], ["P", "4e", 0.3141, 0.6481, 0.5766]]}}, "notes_on_the_results": {"notes": ["Through its 3 P, Pd shares an edge with 1 Pd, and corners with 4 Pd (Pd–P–Pd 105 to 128°). That count leaves out K.", "Started from a learned potential's guess instead, DFT relaxes the crystal into another form, which isn't clearly lower.", "No lower state came from starting with parallel spins.", "It has no gap, as the valence and conduction bands overlap, by at least 0.61 eV."]}, "run_times": {"relaxation_and_ground_state": ["The learned potential PET-MAD, first guess at the structure, which DFT may not use (12 atoms): 19 s on 4 vCPUs (AMD EPYC).", "r²SCAN+rVV10 single point, 2 runs (12 atoms, 36 k-points, spin-polarised): 10 to 11 s each on 4 vCPUs (AMD EPYC).", "r²SCAN+rVV10 single point, 18 runs: from 4 s (12 atoms, 120 k-points, light settings) to 54 s (24 atoms, 63 k-points, spin-polarised, light settings) on 16 vCPUs, summing to 5.1 min.", "r²SCAN+rVV10 relaxation, 9 runs: from 6 s (12 atoms, 48 k-points, 6 steps) to 77 s (24 atoms, 72 k-points, spin-polarised, 6 steps) on 16 vCPUs, summing to 4.7 min.", "r²SCAN+rVV10 single point with band energies, 3 runs (12 atoms, 180 k-points): from 6 s (bands at 26 k-points) to 8 s (bands at 31 k-points) on 16 vCPUs, summing to 21 s.", "Together these used 2.8 vCPU-hours."]}}